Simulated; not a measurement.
{"material": "amorphous SiO₂/largely crystalline HfO₂ with an oxide layer of 75% Ta and 25% Ce", "family": "dipole layers between amorphous silica and largely crystalline hafnia", "design": {"dopant": "Ce", "codopant": "Ta", "share": 75}, "added_cations_1e14_per_cm2": {"Ce": 1.81, "Ta": 5.44}, "method": "Learned potentials made this structure. NEP89 quenched the two films, and PET-MAD relaxed them, and then, with every mass set to 25 u, melted the middle of the stack at 5000 K, held it at 3200 K for 4.5 ps, cooled it to 1400 K in 9 ps and then to 100 K, and relaxed it. r²SCAN at 500 eV (PAW, Γ point, dipole correction) then relaxed it for up to 12 steps, towards 0.12 eV/Å. Atoms tagged 0 stayed where the potentials put them, and those tagged 2 moved as one body. The undoped stacks' and crystalline oxides' values were calculated beforehand in the DFT code, with the same PAW files. A threshold shift is the vacuum step of a blank, which is the same stack with a layer of HfO₂, less this stack's.", "check_against_measurements": "This method missed its check: for six elements, differences between mean shifts were 0.32 V off, where 0.25 was allowed and predicting no change gives 0.44. That supports a large change's direction, and not its size. The other quantities are unchecked. No measured shift was compared for Ce.", "limits": "There is no silicon channel, gate metal or fixed charge, and the layer was put at the interface by hand. The potentials have no explicit long-range electrostatics. PET-MAD's energies favour large dipoles more than r²SCAN's do, so it probably exaggerates differences between layers. The slab's free faces can set its gap. The melt's height is fixed by an assumed volume for each oxide, which the added thickness mostly repeats.", "note": "This is one small glass. Its step scatters from glass to glass by 0.6 to 1.2 V, depending on the layer, so only the mean of many is a prediction. A state's shares are as the DFT code divides it among the atoms, and another division would give other shares.", "zero_of_the_shifts": "The blank only adds HfO₂ to HfO₂, which should shift nothing, yet its vacuum step lies 0.26 ± 0.05 V from that of the stack with no layer, for an unknown cause. So the zero of these shifts is unsure by about that much, and those from the blank were mostly more negative than the measured ones.", "threshold_shift_of_all_cells_V": {"mean": -0.377, "standard_error": 0.063, "cells": 125, "mean_from_the_stack_with_no_layer": -0.113}, "left_out_of_the_mean_because": "the gap was under 0.2 eV", "r2SCAN": {"vacuum_step_hafnia_less_silica_eV": 0.04, "slab_gap_eV": 0.1, "highest_filled_state_shares": {"Si": 0.0, "O": 0.95, "Hf": 0.05, "Ta": 0.0, "Ce": 0.0}, "lowest_empty_state_shares": {"Si": 0.0, "O": 0.03, "Hf": 0.0, "Ta": 0.0, "Ce": 0.97}, "threshold_shift_V": -1.892, "largest_force_left_eV_per_angstrom": 0.107, "dopants": {"Ce": {"effective_coordination_number": 4.6, "oxygen_bond_angstrom": 2.169, "share_of_its_oxygens_on_Si": 0.11, "share_of_its_oxygens_on_Hf": 0.56}, "Ta": {"effective_coordination_number": 4.89, "oxygen_bond_angstrom": 1.931, "share_of_its_oxygens_on_Si": 0.3, "share_of_its_oxygens_on_Hf": 0.48}}, "Si_O_Si_bridges": 43, "oxygens_on_one_Si": 10, "O_O_bonds": 0}, "structure_from_the_learned_potentials": {"cell_angstrom": [10.5, 10.5, 30.0], "elements": "Si Si Si O O O O O Si O O O O O O O O O Si O Si O O O Si O O O O O Si O Si O O Si Si O Si Si Si O O O Si O O O Si O O Si O Si Si O O O O O O O O Si O O O Si Si O Si Si Hf O O Hf Hf O Hf O O O O O O Hf O Hf O Hf Hf O O Hf Hf O O O O Hf O O Hf O O O O Hf Hf Hf O Hf O O O O O Hf O O O O O Hf O Hf Hf O Hf O O O Hf O Hf O O O O O Hf O O O Ta O Ta O O O O O O O Ta O O O Ta Ta O O O Ta O Ce O O Ce O O", "tags": "101000110010010110110100101010110101100011110110011011010001100101011000122122212221121222221212122211121121112211112121112121221111222221211121111111111111111111111111111", "positions_angstrom": [[4.989, 6.612, 11.217], [5.356, 6.507, 6.075], [5.574, 1.49, 9.413], [4.18, 5.397, 5.914], [1.628, 4.806, 5.843], [1.114, 8.47, 8.009], [4.585, 1.891, 10.694], [10.285, 6.012, 14.506], [8.049, 5.33, 6.287], [6.78, 2.412, 8.74], [4.602, 3.714, 14.113], [6.089, 2.103, 6.223], [2.906, 4.525, 8.139], [2.6, 2.193, 12.399], [0.042, 10.028, 6.211], [7.074, 3.461, 17.449], [4.022, 7.289, 12.301], [6.75, 5.894, 5.482], [2.964, 5.595, 9.382], [7.014, 6.276, 18.374], [1.043, 8.726, 6.417], [5.377, 7.766, 10.085], [2.514, 9.02, 5.858], [9.442, 9.755, 8.543], [0.807, 1.805, 9.602], [4.476, 9.098, 7.762], [1.766, 8.101, 12.957], [7.927, 3.803, 6.796], [2.877, 10.205, 11.781], [8.487, 1.21, 6.992], [0.365, 4.686, 10.588], [2.272, 1.221, 9.859], [0.017, 8.71, 9.167], [0.195, 4.582, 12.189], [3.513, 2.834, 6.202], [3.143, 1.234, 11.217], [9.938, 0.937, 12.203], [0.571, 7.324, 5.757], [4.574, 1.642, 6.575], [4.758, 7.742, 8.596], [1.646, 2.056, 13.751], [10.235, 1.22, 10.646], [6.484, 0.336, 10.156], [7.333, 9.052, 11.842], [0.358, 5.767, 6.196], [0.902, 3.36, 9.882], [0.935, 8.982, 10.456], [5.62, 6.753, 7.658], [9.351, 6.058, 8.722], [1.578, 5.718, 10.23], [9.388, 4.97, 9.918], [4.083, 9.208, 6.181], [4.213, 5.368, 10.45], [9.648, 5.212, 13.265], [9.804, 0.37, 7.415], [9.581, 7.446, 9.493], [4.896, 7.964, 5.456], [0.142, 5.61, 7.817], [4.504, 1.344, 8.18], [8.811, 8.21, 14.202], [0.083, 2.006, 13.224], [0.369, 1.413, 8.119], [4.37, 0.25, 5.757], [3.104, 7.379, 13.627], [9.456, 5.36, 5.461], [6.233, 7.766, 14.312], [3.315, 7.041, 8.762], [1.487, 9.321, 11.931], [6.961, 0.125, 11.713], [8.207, 6.273, 7.608], [3.06, 4.377, 6.515], [7.349, 2.369, 7.204], [6.174, 7.927, 19.419], [9.804, 5.418, 24.488], [6.308, 8.225, 24.543], [9.065, 0.094, 16.957], [1.058, 9.376, 24.112], [9.806, 0.168, 24.489], [8.055, 4.126, 24.117], [4.51, 0.002, 15.922], [1.056, 7.906, 22.721], [1.054, 5.382, 22.53], [2.805, 5.419, 24.483], [10.016, 6.746, 20.791], [5.074, 4.085, 19.003], [2.806, 1.543, 23.013], [2.513, 9.292, 17.59], [8.058, 9.375, 24.116], [6.303, 2.976, 24.544], [6.305, 1.539, 23.018], [1.056, 4.126, 24.111], [8.054, 2.655, 22.73], [4.441, 5.625, 16.393], [2.807, 6.792, 23.013], [7.959, 0.14, 20.303], [4.564, 0.132, 22.531], [6.033, 6.592, 20.891], [2.807, 8.229, 24.539], [4.561, 5.383, 22.532], [4.556, 4.126, 24.114], [2.139, 4.036, 17.174], [2.835, 1.154, 20.839], [1.009, 0.475, 20.143], [8.057, 7.905, 22.727], [7.023, 2.356, 15.074], [1.148, 6.638, 18.743], [8.055, 5.379, 22.533], [10.064, 8.017, 19.18], [0.998, 5.393, 20.371], [4.736, 0.295, 20.476], [4.559, 7.907, 22.725], [9.804, 1.54, 23.016], [2.785, 6.62, 20.866], [1.522, 7.73, 15.582], [10.5, 9.725, 15.78], [9.486, 7.667, 17.206], [8.055, 0.13, 22.534], [2.291, 9.619, 15.707], [6.305, 5.416, 24.49], [9.762, 1.126, 20.86], [4.32, 3.0, 16.666], [2.038, 0.765, 14.606], [1.054, 0.132, 22.529], [2.783, 7.916, 18.971], [9.809, 8.228, 24.539], [4.407, 5.386, 20.446], [4.56, 9.376, 24.114], [1.054, 2.655, 22.722], [0.314, 3.304, 17.657], [1.845, 3.37, 14.652], [1.498, 1.785, 18.555], [7.241, 10.101, 15.903], [6.307, 6.79, 23.017], [4.557, 2.657, 22.724], [9.805, 6.791, 23.015], [6.306, 0.166, 24.492], [2.807, 0.169, 24.482], [6.401, 1.442, 20.868], [2.804, 2.978, 24.537], [6.334, 9.5, 20.725], [3.283, 2.908, 18.546], [4.514, 1.29, 18.689], [9.806, 2.978, 24.541], [2.741, 4.121, 20.102], [7.512, 7.562, 12.955], [0.189, 10.06, 12.594], [10.177, 7.707, 15.484], [8.187, 8.602, 19.58], [6.332, 6.206, 12.0], [8.583, 4.087, 13.854], [10.466, 4.021, 19.401], [2.908, 5.895, 14.249], [9.451, 2.015, 16.672], [5.897, 0.77, 12.736], [5.674, 9.02, 15.684], [8.312, 0.954, 12.216], [8.822, 6.305, 12.412], [10.012, 10.168, 18.672], [8.19, 3.85, 15.839], [5.925, 5.124, 17.519], [1.265, 8.982, 20.01], [3.762, 8.471, 14.687], [4.408, 6.59, 18.807], [3.344, 4.394, 15.391], [7.51, 0.633, 18.354], [5.916, 1.498, 17.001], [5.713, 8.357, 17.348], [9.686, 4.601, 16.619], [6.243, 2.877, 13.199], [4.256, 9.005, 19.732], [7.019, 5.281, 15.79]]}, "structure_after_r2SCAN": {"cell_angstrom": [10.5, 10.5, 30.0], "elements": "Si Si Si O O O O O Si O O O O O O O O O Si O Si O O O Si O O O O O Si O Si O O Si Si O Si Si Si O O O Si O O O Si O O Si O Si Si O O O O O O O O Si O O O Si Si O Si Si Hf O O Hf Hf O Hf O O O O O O Hf O Hf O Hf Hf O O Hf Hf O O O O Hf O O Hf O O O O Hf Hf Hf O Hf O O O O O Hf O O O O O Hf O Hf Hf O Hf O O O Hf O Hf O O O O O Hf O O O Ta O Ta O O O O O O O Ta O O O Ta Ta O O O Ta O Ce O O Ce O O", "tags": "101000110010010110110100101010110101100011110110011011010001100101011000122122212221121222221212122211121121112211112121112121221111222221211121111111111111111111111111111", "positions_angstrom": [[4.962, 6.601, 11.208], [5.356, 6.507, 6.075], [5.559, 1.509, 9.414], [4.18, 5.397, 5.914], [1.628, 4.806, 5.843], [1.114, 8.47, 8.009], [4.564, 1.946, 10.676], [10.241, 6.08, 14.475], [8.049, 5.33, 6.287], [6.78, 2.412, 8.74], [4.505, 3.72, 14.085], [6.089, 2.103, 6.223], [2.906, 4.525, 8.139], [2.544, 2.265, 12.34], [0.042, 10.028, 6.211], [6.947, 3.51, 17.388], [3.998, 7.314, 12.264], [6.75, 5.894, 5.482], [2.951, 5.597, 9.378], [6.913, 6.334, 18.299], [1.043, 8.726, 6.417], [5.38, 7.746, 10.079], [2.514, 9.02, 5.858], [9.442, 9.755, 8.543], [0.788, 1.815, 9.602], [4.476, 9.098, 7.762], [1.748, 8.131, 12.907], [7.927, 3.803, 6.796], [2.872, 10.255, 11.774], [8.487, 1.21, 6.992], [0.354, 4.697, 10.593], [2.26, 1.238, 9.84], [0.017, 8.71, 9.167], [0.18, 4.611, 12.19], [3.513, 2.834, 6.202], [3.121, 1.28, 11.201], [9.899, 0.94, 12.171], [0.571, 7.324, 5.757], [4.574, 1.642, 6.575], [4.758, 7.742, 8.596], [1.586, 2.122, 13.69], [10.19, 1.227, 10.613], [6.438, 0.354, 10.169], [7.187, 9.061, 11.855], [0.358, 5.767, 6.196], [0.879, 3.37, 9.882], [0.948, 9.01, 10.431], [5.62, 6.753, 7.658], [9.351, 6.058, 8.722], [1.561, 5.728, 10.214], [9.374, 4.968, 9.913], [4.083, 9.208, 6.181], [4.193, 5.352, 10.443], [9.619, 5.241, 13.256], [9.804, 0.37, 7.415], [9.59, 7.443, 9.496], [4.896, 7.964, 5.456], [0.142, 5.61, 7.817], [4.504, 1.344, 8.18], [8.795, 8.29, 14.072], [0.024, 2.033, 13.171], [0.369, 1.413, 8.119], [4.37, 0.25, 5.757], [3.068, 7.4, 13.586], [9.456, 5.36, 5.461], [6.221, 7.732, 14.314], [3.315, 7.041, 8.762], [1.485, 9.363, 11.904], [6.905, 0.146, 11.729], [8.207, 6.273, 7.608], [3.06, 4.377, 6.515], [7.349, 2.369, 7.204], [6.069, 8.023, 19.339], [9.641, 5.555, 24.377], [6.144, 8.362, 24.433], [8.979, 0.182, 16.848], [0.894, 9.513, 24.002], [9.643, 0.305, 24.378], [7.891, 4.262, 24.006], [4.445, 0.066, 15.827], [0.893, 8.043, 22.611], [0.891, 5.519, 22.419], [2.641, 5.555, 24.373], [9.87, 6.873, 20.678], [4.944, 4.15, 18.935], [2.643, 1.68, 22.903], [2.424, 9.408, 17.509], [7.894, 9.512, 24.006], [6.139, 3.112, 24.434], [6.142, 1.676, 22.908], [0.892, 4.263, 24.001], [7.89, 2.792, 22.62], [4.349, 5.702, 16.285], [2.643, 6.929, 22.903], [7.792, 0.267, 20.226], [4.401, 0.268, 22.42], [5.886, 6.696, 20.783], [2.643, 8.365, 24.428], [4.398, 5.52, 22.421], [4.393, 4.263, 24.003], [2.028, 4.164, 17.117], [2.693, 1.299, 20.7], [0.861, 0.574, 20.054], [7.893, 8.042, 22.617], [6.89, 2.42, 14.982], [1.005, 6.748, 18.638], [7.892, 5.516, 22.423], [9.944, 8.135, 19.09], [0.851, 5.516, 20.281], [4.581, 0.358, 20.39], [4.395, 8.044, 22.615], [9.64, 1.677, 22.906], [2.644, 6.739, 20.74], [1.478, 7.815, 15.501], [10.438, 9.821, 15.673], [9.385, 7.798, 17.096], [7.892, 0.267, 22.423], [2.258, 9.69, 15.63], [6.142, 5.553, 24.38], [9.604, 1.232, 20.735], [4.179, 3.07, 16.605], [2.014, 0.838, 14.528], [0.891, 0.268, 22.419], [2.666, 7.994, 18.875], [9.646, 8.365, 24.429], [4.263, 5.488, 20.352], [4.396, 9.513, 24.004], [0.89, 2.792, 22.612], [0.194, 3.415, 17.596], [1.73, 3.437, 14.592], [1.355, 1.892, 18.452], [7.168, 10.171, 15.787], [6.144, 6.927, 22.907], [4.393, 2.794, 22.614], [9.642, 6.928, 22.905], [6.143, 0.303, 24.382], [2.644, 0.306, 24.372], [6.229, 1.542, 20.735], [2.64, 3.115, 24.427], [6.2, 9.59, 20.651], [3.145, 2.972, 18.519], [4.376, 1.345, 18.589], [9.643, 3.115, 24.43], [2.592, 4.233, 20.014], [7.46, 7.554, 12.936], [0.175, 10.08, 12.557], [10.13, 7.815, 15.404], [8.061, 8.743, 19.45], [6.278, 6.141, 12.001], [8.57, 4.1, 13.846], [10.331, 4.123, 19.325], [2.824, 5.922, 14.183], [9.319, 2.126, 16.579], [5.854, 0.848, 12.737], [5.614, 9.072, 15.59], [8.276, 0.929, 12.201], [8.762, 6.288, 12.376], [9.932, 10.278, 18.536], [8.106, 3.903, 15.818], [5.797, 5.202, 17.465], [1.152, 9.092, 19.905], [3.739, 8.498, 14.628], [4.299, 6.653, 18.675], [3.211, 4.45, 15.394], [7.4, 0.719, 18.224], [5.785, 1.554, 16.946], [5.641, 8.45, 17.262], [9.554, 4.726, 16.59], [6.134, 2.973, 13.174], [4.143, 9.073, 19.626], [6.897, 5.305, 15.718]]}, "run_times": ["melt and quench of 2 cells with the learned potential PET-MAD, 64 runs (171 atoms): 2,213 to 5,624 s each on 4 vCPUs (AMD EPYC, Intel Xeon).", "r²SCAN relaxation, 128 runs (171 atoms): 453 to 12,162 s each on 16 vCPUs (AMD EPYC, Intel Xeon).", "HSE06 single point, 4 runs (171 atoms): 829 to 1,451 s each on 16 vCPUs (Intel Xeon)."]}